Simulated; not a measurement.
{"formula": "Gd2Ge2O7", "space_group": "P4_12_12", "property": "Mössbauer parameters", "of": {"nucleus": "155Gd"}, "method": {"name": "r²SCAN", "program": "dft", "known_error": "In our tests its isomer shifts missed 17 measured ones by 0.02 mm/s on average, of a range of 0.7."}, "notes": ["The parameters are for atoms at rest. Velocities are for the γ ray of 86.5 keV. The coupling is eQVzz, for the ground level's tabulated quadrupole moment Q of +1270 mb (Stone, IAEA, INDC(NDS)-0833, 2021).", "The isomer shift is against a source in SmPd₃, from the density at the nucleus by a straight line that is fitted to the measured shifts of 17 sites. Thirteen of those sites are in closely related silicides, and none is in an oxide. In our tests on three metals, Vzz was 0.4 to 1.6 times the measured one.", "Spin–orbit coupling is left out, which can move the gradients at and beside Gd. In our tests it moved some heavy elements' by next to nothing, and Bi's in Bi₂Se₃ by over half.", "The gradients are those of the magnetic state, whose order, uneven filling of the orbitals or slight distortion can give a site a gradient or an asymmetry that the structure's symmetry forbids.", "Where the asymmetry is near 1, the signs and Vzz's axis say little.", "The remaining notes are on the crystal's structure and ground state.", "The gap in r²SCAN is typically 20 to 30% too narrow, by our tests.", "r²SCAN can choose the wrong magnetic order, or give one to a crystal that really has none."], "caution": "The crystal's structure or ground state is in some doubt; see the notes after the results.", "values": {"sites": {"Gd": {"isomer_shift_mm_per_s": 0.53, "quadrupole_coupling_mm_per_s": 6.13, "Vzz_1e21_V_per_m2": 13.9, "asymmetry": 0.96, "Vzz_axis": "at 83° to its shortest bond (to O)"}}}, "structure": {"cell": {"a": 6.889, "c": 12.548}, "sites": [["Gd", "8b", 0.1227, 0.3501, 0.1152], ["Ge", "8b", 0.0985, 0.1549, 0.629], ["O", "4a", 0.8038, 0.8038, 0], ["O", "8b", 0.0276, 0.0756, 0.8752], ["O", "8b", 0.0607, 0.6615, 0.1777], ["O", "8b", 0.143, 0.3105, 0.2959]], "relaxed_in": "r²SCAN", "starting_structure": "a calculated one from the Open Quantum Materials Database"}, "ground_state": {"method": "r²SCAN", "program": "dft", "energy_above_hull_meV_per_atom": 0, "magnetic_order": "antiferromagnetic", "kind_of_order_is_decided_in_this_method": false}, "notes_on_the_results": {"notes": ["No hyperfine field is given, since in our tests at Eu and Gd its contact part was 3 to 8 times the whole measured field.", "The remaining notes are on the crystal's structure and ground state.", "The magnetic order is undecided, since the lowest states are too close to rank with confidence."]}, "run_times": {"this_property": ["r²SCAN single point with electric field gradients (44 atoms, 64 k-points, spin-polarised): 2.8 min on 16 vCPUs (AMD EPYC)."]}}